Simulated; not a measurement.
{"material": "amorphous SiO₂/largely crystalline HfO₂ with an oxide layer of 50% B and 50% Pa, at 3.6×10¹⁴ cations/cm²", "family": "thinner and thicker dipole layers between amorphous silica and largely crystalline hafnia", "design": {"dopant": "Pa", "codopant": "B", "share": 50, "cations": 4}, "added_cations_1e14_per_cm2": {"B": 1.81, "Pa": 1.81}, "method": "Learned potentials made this structure. NEP89 quenched the two films, and PET-MAD relaxed them, and then, with every mass set to 25 u, melted the middle of the stack at 5000 K, held it at 3200 K for 4.5 ps, cooled it to 1400 K in 9 ps and then to 100 K, and relaxed it. r²SCAN at 500 eV (PAW, Γ point, dipole correction) then relaxed it for up to 12 steps, towards 0.12 eV/Å. Atoms tagged 0 stayed where the potentials put them, and those tagged 2 moved as one body. The undoped stacks' and crystalline oxides' values were calculated beforehand in the DFT code, with the same PAW files. A threshold shift is the vacuum step of a blank, which is the same stack with a layer of HfO₂, less this stack's. The blank's layer has as many cations as this one. What HSE06 adds to the blank is taken from a blank with eight. No cell was tested for whether bonds still join the silica to the hafnia.", "check_against_measurements": "At this dose the method failed its check. With La, Al and Y, mean shifts from the blank were 0.165 V off, where predicting no shift gives 0.166, though the three came out in the measured order. From the stack with no layer, which wasn't the check's zero, they were 0.05 V off. The measured values were interpolated or scaled from other doses, and the other elements and quantities are unchecked at this one. No measured shift was compared for B. No measured shift was compared for Pa.", "limits": "There is no silicon channel, gate metal or fixed charge, and the layer was put at the interface by hand. The potentials have no explicit long-range electrostatics. PET-MAD's energies favour large dipoles more than r²SCAN's do, so it probably exaggerates differences between layers. The slab's free faces can set its gap. The melt's height is fixed by an assumed volume for each oxide, which the added thickness mostly repeats.", "note": "This is one small glass. Its step scatters from glass to glass by 0.6 to 1.2 V, depending on the layer, so only the mean of many is a prediction. A state's shares are as the DFT code divides it among the atoms, and another division would give other shares.", "zero_of_the_shifts": "The blank only adds HfO₂ to HfO₂, which should shift nothing, yet its vacuum step lies 0.21 ± 0.05 V from that of the stack with no layer, for an unknown cause. So the zero of these shifts is unsure by about that much, and those from the blank were mostly more negative than the measured ones.", "threshold_shift_of_all_cells_V": {"mean": -0.231, "standard_error": 0.065, "cells": 126, "mean_from_the_stack_with_no_layer": -0.014}, "r2SCAN": {"vacuum_step_hafnia_less_silica_eV": -1.624, "slab_gap_eV": 3.238, "highest_filled_state_shares": {"Si": 0.0, "O": 0.94, "Hf": 0.03, "B": 0.01, "Pa": 0.02}, "lowest_empty_state_shares": {"Si": 0.0, "O": 0.09, "Hf": 0.01, "B": 0.0, "Pa": 0.9}, "threshold_shift_V": 0.936, "largest_force_left_eV_per_angstrom": 0.109, "dopants": {"B": {"effective_coordination_number": 3.0, "oxygen_bond_angstrom": 1.368, "share_of_its_oxygens_on_Si": 0.17, "share_of_its_oxygens_on_Hf": 0.67}, "Pa": {"effective_coordination_number": 5.22, "oxygen_bond_angstrom": 2.162, "share_of_its_oxygens_on_Si": 0.36, "share_of_its_oxygens_on_Hf": 0.55}}, "Si_O_Si_bridges": 45, "oxygens_on_one_Si": 6, "O_O_bonds": 0}, "structure_from_the_learned_potentials": {"cell_angstrom": [10.5, 10.5, 28.0], "elements": "Si O O O O O O O O O Si O Si O O Si Si Si O O O O Si O O O O O Si O O Si O O O Si Si O O O O O O O O Si O Si O O Si Si Si O Si Si Si Si O O Si O O Si O O O Si O O Si O O O Hf Hf Hf O O Hf Hf O O O O Hf O O O Hf O O Hf O O O Hf O O Hf Hf Hf O Hf O O O O Hf O Hf O O O Hf Hf O O O O Hf O Hf O Hf O O O O Hf O O O O O O O Hf O O O O Hf Hf O B O O O B O O O Pa Pa O", "tags": "101111111000101100001001001001001111110001001000101111111000110011000111211211111111222211121212121221211221222221112122212122121222112111211222111111111111", "positions_angstrom": [[6.712, 4.519, 11.712], [1.604, 3.578, 8.626], [9.056, 1.589, 9.647], [0.449, 2.842, 10.825], [7.905, 5.571, 11.879], [8.062, 9.764, 9.913], [6.98, 0.396, 12.19], [5.949, 4.706, 10.285], [5.494, 9.499, 10.607], [5.848, 6.997, 8.989], [1.526, 3.075, 7.093], [8.261, 9.441, 5.362], [6.437, 1.858, 12.673], [1.726, 1.472, 7.028], [9.92, 7.106, 11.841], [0.809, 6.914, 11.048], [8.939, 3.014, 6.008], [4.393, 4.19, 7.035], [9.164, 0.213, 7.485], [5.529, 4.785, 5.977], [4.008, 1.182, 10.084], [5.599, 0.946, 6.191], [9.341, 0.075, 5.868], [2.588, 10.241, 14.369], [7.541, 5.536, 7.547], [2.897, 3.779, 6.43], [4.867, 2.117, 12.315], [0.413, 10.182, 5.606], [8.28, 0.438, 8.806], [1.976, 7.336, 12.089], [4.138, 5.215, 8.268], [7.196, 8.347, 5.994], [1.088, 5.395, 10.518], [7.477, 8.23, 11.835], [0.75, 0.217, 9.979], [10.309, 1.368, 10.645], [1.457, 9.365, 9.454], [10.35, 3.727, 16.415], [1.435, 9.415, 7.846], [3.192, 10.084, 5.958], [8.231, 4.339, 5.305], [9.991, 0.826, 12.138], [5.116, 2.912, 7.731], [6.744, 0.899, 8.521], [8.412, 6.851, 9.711], [7.1, 5.345, 5.987], [7.702, 2.66, 7.032], [7.386, 6.855, 8.49], [2.951, 9.272, 10.068], [7.171, 6.848, 5.307], [1.531, 3.863, 10.207], [4.92, 5.775, 9.594], [3.573, 2.056, 11.364], [7.252, 3.006, 11.841], [4.28, 10.13, 9.764], [8.405, 6.991, 11.331], [7.009, 9.635, 11.161], [1.708, 10.411, 6.589], [7.702, 8.119, 7.524], [9.097, 1.572, 5.217], [5.337, 5.984, 14.068], [4.342, 7.018, 13.307], [4.488, 10.1, 8.187], [6.295, 1.896, 7.329], [0.746, 7.971, 9.827], [2.39, 1.312, 12.172], [5.653, 8.899, 6.012], [4.717, 10.113, 6.577], [10.487, 3.394, 6.519], [2.998, 3.475, 10.816], [3.258, 6.372, 12.278], [5.757, 4.836, 12.987], [4.734, 5.945, 22.783], [2.145, 4.336, 17.375], [7.894, 7.173, 18.63], [6.172, 9.448, 21.256], [3.554, 4.231, 18.752], [5.221, 1.38, 16.642], [3.67, 6.203, 18.942], [5.024, 0.808, 18.549], [2.215, 7.47, 18.651], [7.06, 7.117, 16.878], [3.523, 2.117, 18.903], [8.818, 8.981, 18.25], [2.292, 5.947, 22.732], [0.922, 2.448, 21.251], [9.984, 9.447, 22.783], [5.058, 0.698, 20.965], [6.449, 5.88, 19.213], [8.994, 2.26, 16.398], [9.698, 0.786, 15.086], [10.307, 7.698, 20.969], [3.423, 0.675, 15.864], [5.059, 7.696, 20.97], [0.918, 2.565, 19.182], [10.308, 4.198, 20.967], [8.311, 0.444, 18.806], [2.292, 2.448, 22.725], [7.876, 8.679, 15.321], [8.838, 4.196, 22.36], [6.175, 2.447, 21.261], [0.116, 4.221, 18.298], [9.984, 5.947, 22.783], [9.311, 9.627, 16.257], [1.749, 1.322, 16.524], [5.058, 4.196, 20.969], [2.334, 0.695, 20.769], [0.895, 6.026, 19.102], [0.923, 5.948, 21.257], [2.292, 9.451, 22.73], [3.586, 4.195, 22.357], [7.543, 2.45, 22.739], [7.586, 4.193, 20.776], [6.603, 6.818, 14.582], [1.676, 0.772, 18.47], [7.164, 4.069, 18.457], [7.586, 0.702, 20.776], [6.412, 2.25, 19.179], [7.585, 7.697, 20.775], [4.733, 9.446, 22.78], [3.586, 0.695, 22.355], [1.093, 6.25, 15.087], [6.172, 5.946, 21.259], [0.264, 8.461, 15.64], [3.587, 7.696, 22.358], [7.543, 9.45, 22.73], [6.354, 9.823, 19.129], [2.336, 4.199, 20.771], [1.283, 9.361, 19.143], [8.837, 7.696, 22.359], [9.986, 2.446, 22.78], [10.307, 0.696, 20.965], [3.587, 2.602, 15.063], [8.872, 5.444, 18.383], [4.733, 2.444, 22.784], [4.614, 5.063, 15.209], [3.466, 10.228, 17.742], [5.516, 3.189, 15.666], [7.543, 5.948, 22.732], [7.753, 0.661, 16.962], [8.868, 2.755, 18.447], [2.335, 7.697, 20.774], [0.923, 9.447, 21.255], [8.838, 0.697, 22.36], [3.924, 6.23, 10.781], [7.174, 7.555, 15.589], [10.131, 0.612, 17.77], [6.555, 2.144, 14.257], [5.21, 4.003, 17.647], [1.182, 7.442, 15.768], [2.745, 5.026, 13.059], [7.426, 3.571, 16.426], [2.175, 7.572, 16.693], [0.976, 0.908, 13.667], [2.13, 4.377, 15.014], [0.913, 2.997, 14.014]]}, "structure_after_r2SCAN": {"cell_angstrom": [10.5, 10.5, 28.0], "elements": "Si O O O O O O O O O Si O Si O O Si Si Si O O O O Si O O O O O Si O O Si O O O Si Si O O O O O O O O Si O Si O O Si Si Si O Si Si Si Si O O Si O O Si O O O Si O O Si O O O Hf Hf Hf O O Hf Hf O O O O Hf O O O Hf O O Hf O O O Hf O O Hf Hf Hf O Hf O O O O Hf O Hf O O O Hf Hf O O O O Hf O Hf O Hf O O O O Hf O O O O O O O Hf O O O O Hf Hf O B O O O B O O O Pa Pa O", "tags": "101111111000101100001001001001001111110001001000101111111000110011000111211211111111222211121212121221211221222221112122212122121222112111211222111111111111", "positions_angstrom": [[6.764, 4.483, 11.662], [1.604, 3.578, 8.626], [9.058, 1.575, 9.665], [0.464, 2.81, 10.825], [7.982, 5.511, 11.834], [8.073, 9.741, 9.89], [6.983, 0.348, 12.162], [5.991, 4.691, 10.245], [5.514, 9.426, 10.588], [5.848, 6.997, 8.989], [1.526, 3.075, 7.093], [8.261, 9.441, 5.362], [6.469, 1.823, 12.628], [1.726, 1.472, 7.028], [9.962, 7.091, 11.843], [0.862, 6.866, 11.069], [8.939, 3.014, 6.008], [4.393, 4.19, 7.035], [9.164, 0.213, 7.485], [5.529, 4.785, 5.977], [4.103, 1.163, 10.085], [5.599, 0.946, 6.191], [9.341, 0.075, 5.868], [2.768, 10.154, 14.382], [7.541, 5.536, 7.547], [2.897, 3.779, 6.43], [4.88, 2.088, 12.344], [0.413, 10.182, 5.606], [8.28, 0.438, 8.806], [2.024, 7.207, 12.146], [4.138, 5.215, 8.268], [7.196, 8.347, 5.994], [1.113, 5.351, 10.529], [7.514, 8.187, 11.821], [0.748, 0.196, 9.956], [10.321, 1.342, 10.641], [1.48, 9.351, 9.45], [10.698, 3.553, 16.466], [1.435, 9.415, 7.846], [3.192, 10.084, 5.958], [8.231, 4.339, 5.305], [10.049, 0.776, 12.141], [5.116, 2.912, 7.731], [6.744, 0.899, 8.521], [8.436, 6.845, 9.694], [7.1, 5.345, 5.987], [7.702, 2.66, 7.032], [7.386, 6.855, 8.49], [2.964, 9.287, 10.089], [7.171, 6.848, 5.307], [1.549, 3.822, 10.209], [4.935, 5.759, 9.595], [3.607, 2.003, 11.359], [7.263, 2.952, 11.759], [4.315, 10.103, 9.763], [8.449, 6.954, 11.313], [7.026, 9.584, 11.137], [1.708, 10.411, 6.589], [7.702, 8.119, 7.524], [9.097, 1.572, 5.217], [5.422, 5.864, 14.108], [4.374, 6.892, 13.399], [4.488, 10.1, 8.187], [6.295, 1.896, 7.329], [0.816, 7.943, 9.866], [2.425, 1.189, 12.11], [5.653, 8.899, 6.012], [4.717, 10.113, 6.577], [10.487, 3.394, 6.519], [3.013, 3.417, 10.815], [3.308, 6.232, 12.35], [5.836, 4.798, 12.948], [5.108, 5.696, 22.85], [2.484, 4.117, 17.436], [8.204, 6.932, 18.669], [6.547, 9.199, 21.323], [3.874, 3.992, 18.83], [5.511, 1.19, 16.63], [4.022, 5.96, 18.995], [5.382, 0.578, 18.535], [2.574, 7.234, 18.72], [7.378, 6.834, 16.91], [3.907, 1.882, 18.976], [9.087, 8.753, 18.282], [2.666, 5.698, 22.798], [1.296, 2.198, 21.318], [10.359, 9.198, 22.85], [5.432, 0.449, 21.032], [6.795, 5.636, 19.275], [9.358, 2.05, 16.444], [9.958, 0.528, 15.146], [10.681, 7.448, 21.035], [3.66, 0.536, 15.892], [5.433, 7.447, 21.036], [1.284, 2.339, 19.25], [10.682, 3.949, 21.034], [8.636, 0.256, 18.871], [2.666, 2.198, 22.791], [8.033, 8.503, 15.387], [9.212, 3.946, 22.427], [6.55, 2.198, 21.328], [0.457, 3.996, 18.374], [10.359, 5.697, 22.849], [9.515, 9.387, 16.319], [2.035, 1.173, 16.64], [5.432, 3.947, 21.035], [2.708, 0.446, 20.836], [1.255, 5.785, 19.181], [1.298, 5.699, 21.324], [2.666, 9.202, 22.796], [3.96, 3.946, 22.424], [7.917, 2.201, 22.806], [7.96, 3.943, 20.843], [6.67, 6.712, 14.644], [1.998, 0.525, 18.543], [7.51, 3.834, 18.498], [7.96, 0.453, 20.843], [6.814, 1.983, 19.219], [7.959, 7.448, 20.842], [5.107, 9.197, 22.847], [3.96, 0.446, 22.421], [1.325, 5.994, 15.236], [6.546, 5.697, 21.325], [0.453, 8.198, 15.709], [3.961, 7.446, 22.425], [7.917, 9.201, 22.796], [6.684, 9.595, 19.182], [2.71, 3.949, 20.837], [1.637, 9.111, 19.22], [9.212, 7.447, 22.426], [10.36, 2.196, 22.847], [10.681, 0.447, 21.032], [3.836, 2.467, 15.179], [9.215, 5.223, 18.426], [5.108, 2.195, 22.85], [4.781, 4.886, 15.252], [3.784, 10.035, 17.754], [5.775, 3.045, 15.733], [7.917, 5.699, 22.798], [8.066, 0.489, 17.032], [9.244, 2.558, 18.483], [2.71, 7.447, 20.841], [1.297, 9.198, 21.322], [9.213, 0.447, 22.426], [3.961, 6.155, 10.833], [7.354, 7.357, 15.644], [10.449, 0.359, 17.842], [6.677, 2.107, 14.2], [5.546, 3.792, 17.726], [1.394, 7.211, 15.875], [2.825, 4.877, 13.14], [7.746, 3.305, 16.471], [2.396, 7.397, 16.781], [1.086, 0.603, 13.586], [2.292, 4.111, 15.105], [1.163, 2.621, 14.14]]}, "run_times": ["melt and quench of 2 cells with the learned potential PET-MAD, 64 runs (156 atoms): 2,902 to 4,770 s each on 4 vCPUs (AMD EPYC).", "r²SCAN relaxation, 127 runs (156 atoms): 248 to 3,036 s each on 16 vCPUs (AMD EPYC, Intel Xeon).", "HSE06 single point, 4 runs (156 atoms): 382 to 562 s each on 16 vCPUs (AMD EPYC)."]}